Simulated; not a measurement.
{"title": "H• breaking the Si–Ge back bond of (*Ge)(*Si)(*SiH)SiH, from the Si side, on Si(100)-(2×1), with one H on each dimer atom", "sort": "a radical's attack on a back bond", "process": "chemical etching, by neutral molecules or atoms in a vacuum, with no ions, light or solvent", "equation": "(*Ge)(*Si)(*SiH)SiH + H(g) → (*Si)(*SiH)SiH₂ + *Ge•", "notation": "A star marks an atom that is bound to the rest of the solid, a dot a dangling bond, and (g) one molecule or atom in the gas.", "surface": "Si(100)-(2×1), with one H on each dimer atom. Ge took the place of one of the Si atoms that bind the reacting atom to the solid.", "molecules": ["H, hydrogen atom"], "series": [{"series": "A radical breaks one of a surface atom's bonds (the etchant: H; the surface: Si(100)-(2×1), with one H on each dimer atom; the site: 1; the atom's end groups: H; the atom's bonds to the solid: 3; the atom that the radical attacks: the reacting one; the atom's replaced neighbours: 1 Ge; the kind of bond: one to the solid)", "what_changes": "the bond", "here": "to *Ge (a back bond)"}, {"series": "A radical breaks one of a surface atom's bonds (the etchant: H; the surface: Si(100)-(2×1), with one H on each dimer atom; the site: 1; the atom's end groups: H; the atom's bonds to the solid: 3; the atom that the radical attacks: the reacting one; the kind of bond: one to the solid)", "what_changes": "the atom's replaced neighbours, and where an atom has unlike bonds the one that breaks", "here": "1 Ge, bond to *Ge (a back bond)"}], "method": {"slab": "The slab was cut from the bulk crystal, with 7 atomic layers and an H-capped back. The lowest 2 layers and their H are held. For this record DFT relaxed all but the 32 held atoms of the slab's 80 (GeSi₅₅H₂₄), in a periodic cell of 10.87 by 10.87 Å at 90° (1.18 nm²) that is 25 Å high.", "dft": "Plane-wave PAW DFT, with a cutoff of 510 eV (around which the plane waves fade out), a 2×2 mesh of k-points shifted from Γ by 0.5 and 0.5 of a step, Gaussian smearing of 0.01 eV and a dipole correction. Each gas is one molecule in a box, at the same cutoff. Structures were converged on r²SCAN+rVV10's own forces, to 0.03 eV/Å unless a doubt says otherwise, by our optimiser, in which a learned potential only chooses the next point. Each energy is then a single point with a search for lower electronic states, magnetic ones included. The values in HSE06-D3(BJ), rev-vdW-DF2 and RPBE are such single points on r²SCAN+rVV10's structures, and not those methods' own minima or saddles. RPBE has no dispersion term, so can put a state that dispersion binds, as it does a large adsorbed molecule, far too high.", "search": "Paths were searched with the potential PET-MAD (PET-MAD-S 1.6, learned from r²SCAN without spin), with D3(BJ) added. From 1 choice of reacting atoms it relaxed 80 poses with the bonds half made, tried to climb from 3 of them to saddles, and drove the bonds from 26 other starts, and found 0 paths. The lowest paths, if any, were then tried in DFT. A lower path, or another reaction altogether, may exist. Any barrier between the gas and the path's start wasn't searched for in DFT. Beside those counts, a second search from 23 new starts, with another learned potential, offered DFT no further path. Paths that begin after some other reaction were refused. The lowest product was also sought by a second search, from new starts. Products with no other broken bond were also sought from every side of the bond. The searches for paths gave DFT none of this step. In a further try DFT led the etchant to the bond along 5 open lines, which PET-MAD had helped to choose. On a line, one of the etchant's atoms was held near points 0.2 Å apart while the rest relaxed roughly, and was then let go. Saddles were sought freely from the humps of any line that ended as asked. Of 5 starts, 2 gave the step's new bonds with no other change, and 3 took the etchant to another atom or bond. The path that is given came from that try.", "clusters": "A value “on a cluster” is the slab's in HSE06-D3(BJ), plus the named method's less HSE06-D3(BJ)'s on H17GeSi8, which is cut from each structure around the reacting atoms, with H on its 12 cut bonds. A gas is its own cluster. Those runs are the DFT code's, all-electron and scalar-relativistic, with the functionals in x2c-TZVPPall with added diffuse functions, and with no counterpoise correction. CCSD(T) is on restricted Hartree–Fock orbitals, with a frozen core and frozen natural orbitals, in x2c-TZVPPall, and MP2 adds the step to x2c-QZVPPall with diffuse functions, without extrapolating. Whatever the cluster leaves out, such as most of a molecule's binding by dispersion, stays the hybrid's. As a test of the cut, the change from r²SCAN+rVV10 to HSE06-D3(BJ) in the reaction energy differs by 0.00 eV between cluster and slab, or 0% of that value.", "zero_point_terms": "They are harmonic, from the vibrations of 11 atoms at and around the reacting bonds, with all the others held.", "warnings": "The optimiser's points go through the program's interface for dynamics, which can warn of a trajectory's energy whenever the search jumps to an unrelated structure. A real change of electronic state at a given structure shows against its single point, and is then listed as a doubt."}, "known_errors": ["For five abstractions of H from silanes and germane by H or Br atoms in the gas, whose measured activation energies are 0.03 to 0.22 eV, r²SCAN+rVV10 and HSE06-D3(BJ) gave no barrier, and CCSD(T) on r²SCAN+rVV10's paths was 67% too low, so all missed our mark. The highest step of one atom's removal didn't predict the measured activation energies of eight whole etches of Si and SiO₂, and missed our mark. Three of those, all by halogens or their atoms, had a stage for which no path to a stable product was found, and the other five were off by 0.8 eV on average (about 80%).", "In a random 44 steps with a whole barrier, a harder search from another seed moved that by a mean 0.04 eV (3%), and lowered no highest saddle by over 0.05 eV, but in two it found only a barrier 0.3 or 0.5 eV (5 or 48%) higher. Of eight with a partial or stray path, it lowered one by 1.05 eV (75% of those barriers' mean). Of 11 with no barrier, it gave a saddle in one. ", "Energies are electronic ones, extrapolated to no smearing, with no zero-point, thermal or entropy terms and no spin–orbit coupling. They hold for this slab and coverage, and the slab's size wasn't varied for this case."], "doubts": ["Semilocal DFT spreads an unpaired electron too widely, which usually lowers a radical's barriers, and can remove them.", "This is the flat monohydride, whereas a wafer that was last cleaned in HF is rougher and richer in H."], "reacting_bonds": {"mechanism_searched": "The radical binds to the reacting Si atom, and the bond parts. An attack on the bond's other atom is another step.", "site_and_mechanism": "directly", "bonds_to_form": ["Si49–H81"], "bonds_to_break": ["Si49–Ge48"]}, "outcome": "No barrier was found along this path. DFT followed it to the reacted state. It starts 0.05 eV below the reactants apart, with the gas's nearest atom 2.5 Å from one of the surface's. The etchant was led in along one line, and was let go 1.9 Å from the atom at which it was aimed. From any point to a later one the energy rose by no more than 0.01 eV. A free etchant may well be drawn to another atom first.", "values": [{"quantity": "barrier from the path's start to its end", "definition": "No saddle was found, in r²SCAN+rVV10. The other methods didn't test that.", "eV": {"r²SCAN+rVV10": 0.0}}, {"quantity": "reaction energy", "definition": "The energy of the path's end less that of the reactants apart. It's negative where the step releases energy. The product is the minimum in which this path ends, and may not be the lowest.", "eV": {"r²SCAN+rVV10": -1.13, "CCSD(T) on a cluster": -1.04, "HSE06-D3(BJ)": -1.04, "rev-vdW-DF2": -1.24, "RPBE": -1.03, "ωB97M-V on a cluster": -1.14}, "agreement": "The slab's 3 methods with dispersion agree on the sign, and span 0.20 eV, or 18% of r²SCAN+rVV10's value. RPBE, without dispersion, has the same sign as r²SCAN+rVV10.", "zero_point_term_to_add_eV": {"r²SCAN+rVV10": 0.19}}], "notes": ["A separate search over sites and conformers found no product of this equation alone that lies more than 0.05 eV below this path's."], "states": {"about": "All of these are r²SCAN+rVV10's, unless a key names another method. An atom's number is its place in the cell, and a bonded neighbour is any atom within about 1.3 times the sum of the covalent radii, which at a saddle can be a mere contact. Energies count from the surface before the step, with any arriving gas far away. Stiff vibrations are the harmonic ones above 1300 cm⁻¹, of the atoms around the reacting bonds alone. Bader's charges are left out where their basins were doubtful, and on a slab with covalent bonds between like atoms, where their signs can mislead. Löwdin's are on another scale, and are too positive by the electrons that their orbitals miss, as their mean shows. Atoms' moments are Hirshfeld's. A slab's gap and edges are those of the whole thin slab at its k-points, surface states and underside included, so they aren't the material's own. Those points omit Γ, so they can overstate even the slab's gap, and serve only to compare states. The dipole is the whole cell's, and is positive where its positive end is on top.", "in_order": [{"state": "the surface before the step", "is": "a minimum", "lengths_Å": {"Si49–Ge48": 2.39}, "stiff_vibrations_per_cm": [2155, 2159, 2163], "bonded_neighbours_Å": {"Ge48": "Si36 2.39, Si49 2.39, Si56 2.39, Si33 2.41", "Si49": "H73 1.49, Si41 2.35, Si52 2.41, Ge48 2.39"}, "loewdin_charges_e": {"Ge48": -0.09, "Si49": 0.18, "mean of all atoms": 0.04}, "gap_eV": {"r²SCAN+rVV10": 1.68, "HSE06-D3(BJ)": 2.11}, "band_edges_from_the_vacuum_eV": {"r²SCAN+rVV10": {"highest_filled": -5.23, "lowest_empty": -3.54}, "HSE06-D3(BJ)": {"highest_filled": -5.47, "lowest_empty": -3.36}}, "dipole_e_Å": 0.04}, {"state": "the arriving gas", "is": "an atom of H", "bonded_neighbours_Å": {"H81": "none"}, "loewdin_charges_e": {"H81": 0.0, "mean of all atoms": 0.0}, "moments_muB": {"molecule": 1.0, "H81": 1.0}}, {"state": "the path's start", "is": "no minimum, but the outer end of the line along which the etchant was led", "energy_eV": -0.05, "lengths_Å": {"Si49–H81": 3.64, "Si49–Ge48": 2.39}}, {"state": "the path's end", "is": "a minimum", "energy_eV": -1.13, "lengths_Å": {"Si49–H81": 1.5, "Si49–Ge48": 3.29}, "stiff_vibrations_per_cm": [2111, 2150, 2163, 2178], "bonded_neighbours_Å": {"Ge48": "Si36 2.37, Si33 2.38, Si56 2.38", "Si49": "H73 1.49, H81 1.50, Si52 2.39, Si41 2.39", "H81": "Si49 1.50"}, "loewdin_charges_e": {"Ge48": -0.08, "Si49": 0.26, "H81": -0.07, "mean of all atoms": 0.04}, "moments_muB": {"cell": 1.0, "Ge48": 0.46}, "gap_eV": {"r²SCAN+rVV10": 0.75, "HSE06-D3(BJ)": 1.09}, "dipole_e_Å": 0.01}]}, "structures": {"about": "Positions in Å of the reacting groups and the atoms that hold them, with the vacuum along +z. The minima and saddles are r²SCAN+rVV10's. The slab is periodic in its plane, so two bonded atoms may be printed a cell apart.", "the path's start": "Si33 -0.02 5.45 12.47; Si36 2.73 2.71 12.23; Si41 4.16 6.72 13.73; Ge48 1.42 4.01 13.75; Si49 3.26 4.94 14.97; Si52 4.94 3.22 14.95; Si56 0.50 2.18 14.97; H73 2.89 5.32 16.37; H81 4.48 5.53 18.35", "the path's end": "Si33 -0.06 5.48 12.43; Si36 2.75 2.73 12.23; Si41 4.16 6.67 13.80; Ge48 1.34 3.99 13.65; Si49 3.80 5.07 15.54; Si52 5.07 3.13 15.01; Si56 0.50 2.19 14.97; H73 2.44 4.86 16.11; H81 4.59 5.64 16.68"}, "run_times": ["r²SCAN+rVV10 relaxation, with the learned potential PET-MAD choosing the steps, 8 runs (80 to 81 atoms): 42 to 394 s each on 16 vCPUs (AMD EPYC, AMD EPYC 9755, Intel Xeon).", "r²SCAN+rVV10 single point, with a search for lower electronic states, 12 runs (80 to 81 atoms): 53 to 399 s each on 16 vCPUs (AMD EPYC, Intel Xeon).", "search for the step's paths with the learned potential PET-MAD and D3(BJ), 2 runs (81 atoms): 262 to 2,850 s each on 16 vCPUs (AMD EPYC).", "starts for a second search with the learned potential PET-MAD and D3(BJ), 2 runs (81 atoms): 101 to 147 s each on 8 vCPUs (AMD EPYC).", "searches for saddles and their ends with a learned potential, and not DFT, 2 runs (81 atoms): 15 to 45 s each on one shared H100.", "search for the lowest product with the learned potential PET-MAD and D3(BJ) (81 atoms): 186 s on 16 vCPUs (AMD EPYC).", "r²SCAN+rVV10 relaxation of a molecule in the DFT code, with the learned potential PET-MAD choosing the steps (1 atoms): 36 s on 8 vCPUs (AMD EPYC).", "r²SCAN+rVV10 single point of a molecule in the DFT code, with a search for lower electronic states (1 atoms): 39 s on 8 vCPUs (AMD EPYC).", "rev-vdW-DF2 single point of a molecule in the DFT code, with a search for lower electronic states (1 atoms): 11 s on 8 vCPUs (AMD EPYC).", "RPBE single point of a molecule in the DFT code, with a search for lower electronic states (1 atoms): 8 s on 8 vCPUs (AMD EPYC).", "HSE06-D3(BJ) single point of a molecule in the DFT code, with a search for lower electronic states (1 atoms): 8 s on 8 vCPUs (AMD EPYC).", "rev-vdW-DF2 single point, with a search for lower electronic states, 5 runs (80 to 81 atoms): 27 to 162 s each on 16 vCPUs (AMD EPYC, Intel Xeon).", "RPBE single point, with a search for lower electronic states, 5 runs (80 to 81 atoms): 37 to 64 s each on 16 vCPUs (AMD EPYC, Intel Xeon).", "HSE06-D3(BJ) single point, with a search for lower electronic states, 3 runs (80 to 81 atoms): 285 to 700 s each on 16 vCPUs (AMD EPYC, Intel Xeon).", "r²SCAN+rVV10 force constants by finite differences in the DFT code, 6 runs (80 to 81 atoms): 180 to 982 s each on 16 vCPUs (AMD EPYC, Intel Xeon).", "r²SCAN+rVV10 force constants by finite differences in the DFT code (1 atoms): 29 s on 8 vCPUs (AMD EPYC).", "r²SCAN+rVV10 search for saddles and their ends in the DFT code, with the learned potential PET-MAD choosing the steps (81 atoms): 344 s on 16 vCPUs (AMD EPYC).", "HSE06-D3(BJ) single point, with a search for lower electronic states, 2 runs (80 to 81 atoms): 15 to 27 s each on one H200.", "single points of a molecule or a capped cluster in HSE06-D3(BJ), ωB97M-V, r²SCAN+rVV10, in a triple-zeta basis, in the DFT code, 4 runs (1 to 26 atoms): 4 to 56 s each on 8 vCPUs (AMD EPYC).", "CCSD(T) of a molecule or a capped cluster in a triple-zeta basis, with MP2 in a quadruple-zeta one, in the DFT code, 3 runs (25 to 26 atoms): 106 to 928 s each on 32 vCPUs (AMD EPYC, Intel Xeon).", "CCSD(T) of a molecule or a capped cluster in a triple-zeta basis, with MP2 in a quadruple-zeta one, in the DFT code (1 atoms): 3 s on 8 vCPUs (AMD EPYC).", "search for open lines to the bond with the learned potential PET-MAD and D3(BJ) (81 atoms): 187 s on 16 vCPUs (AMD EPYC).", "r²SCAN+rVV10 search for a direct attack in the DFT code, with the learned potential PET-MAD choosing the steps, 5 runs (81 atoms): 377 to 1,653 s each on 16 vCPUs (AMD EPYC, Intel Xeon).", "first guesses at the step's saddles with the learned potential PET-MAD and D3(BJ) (81 atoms): 121 s on 16 vCPUs (Intel Xeon).", "relaxations with a learned potential, and not DFT (81 atoms): 20 s on one shared H100.", "checks of the proposed structures with the learned potential PET-MAD and D3(BJ) (81 atoms): 15 s on 8 vCPUs (AMD EPYC).", "search for an intact product with the learned potential PET-MAD and D3(BJ) (81 atoms): 203 s on 16 vCPUs (AMD EPYC)."]}